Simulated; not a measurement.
{"material": "Li2Tl", "space_group": "Cmcm (63)", "method": "Plane-wave PAW DFT in our DFT code, on a perfect, fully ordered crystal, which may really be disordered, or stable only at another pressure or temperature. The main method, r²SCAN, relaxed it at 0 K within its space group, and searched its primitive cell for a lower electronic or magnetic state. Its Fermi surface is in r²SCAN, PBEsol, LAK (the meta-GGA of Lebeda, Aschebrock and Kümmel), HSE06 and r²SCAN with spin–orbit coupling, all from that structure and any moments, with no further search. Spin–orbit coupling is left out unless it's named. The interpolated bands were cut into sheets at a row of energies, for a thermal mean at 295 K, and Chambers's formula was summed over the electrons' semiclassical orbits on them, without magnetic breakdown. Except in any section on phonons, the scattering isn't calculated. Every state is assumed to have either the same mean free path λ or the same relaxation time, whose size then cancels from the weak-field Hall coefficient.", "definitions": "The Hall tensor R is that of E = (R B) × J, and is negative for electrons. Its mean is a third of its trace. The Hall density is 1/|eR|, from that mean, and counts the carriers only for a single round pocket. ρλ is the resistivity times an equal path, and its mean is that of the mean conductivity. The Hall mobility is the size of the mean R over the mean resistivity, so in an anisotropic metal it mixes directions. It's left out where the anisotropy is extreme, or puts it above the mobility for every choice of axes. The ballistic conductance is per area of the named plane. x lies along a, y in the plane of a and b, and z at right angles to both.", "tests": "Our tests, as shares of a Hall tensor's largest component (or of 0.5e-10 m³/C, if that is more), for assumed scattering: in the main method, finer meshes and sheets moved about 4,000 metals' tensors at 0 K by a median 0.3%, about one in 100 by over 10%, and the worst by 56%. Our own sum over the triangles stands in for the orbits where the usual sheets failed, where ρλ differs over tenfold between directions, or where the tensors at 0 and 295 K lie very far apart. In PBEsol, VASP with BoltzTraP2 repeated 131 cells of up to 8 atoms within a median 2.5% for equal paths and 5% for equal times, though a tenth were over about 20% off, and the worst 73%. The finer settings moved the mean transverse magnetoresistance at 100 T nm by a median 0.3% of itself and up to 20%, where it's over 0.001%. HSE06's k-mesh is twice as coarse as the others', and neither it nor the phonons' meshes were tested.", "lab_check": "Our Hall coefficients missed their lab check, which was fixed beforehand for equal paths. In 15 nonmagnetic compounds at room temperature, two of them silicides and none an aluminide, the main method's differed from the measured ones by a median 59%, with one sign wrong, and 5 of 14 elements' signs were wrong too. For equal times the compounds' differed by 57%, with no sign wrong. With the phonons' own scattering they differed by 39%, with no sign wrong, in the 14 that gave a value. Most of the measurements are of films or were read off figures, and three doubtful ones were left out. Other studies of three of our worst misses, which we looked for only afterwards, differ from those used by up to tenfold and lie nearer to ours, so these figures may overstate our errors up to twofold.", "series": ["The Li–Tl system: Hall coefficients", "Crystals in Cmcm with 2+2 Li and 2 X in the primitive cell: Hall coefficients"], "with_the_phonons'_scattering": "Its phonons weren't calculated, so its stability is unchecked too.", "Hall_coefficient_at_295_K_for_assumed_scattering_1e-10_m3_C": {"r²SCAN": {"equal_mean_free_paths": {"field along a": 2.62, "field along b": 1.82, "field along c": 0.96, "mean": 1.8}, "equal_relaxation_times": {"field along a": 1.48, "field along b": 0.866, "field along c": 1.09, "mean": 1.15}}, "PBEsol": {"equal_mean_free_paths": {"field along a": 2.59, "field along b": 1.82, "field along c": 0.943, "mean": 1.78}, "equal_relaxation_times": {"field along a": 1.61, "field along b": 0.973, "field along c": 1.06, "mean": 1.21}}, "LAK": {"equal_mean_free_paths": {"field along a": 2.74, "field along b": 1.86, "field along c": 0.938, "mean": 1.84}, "equal_relaxation_times": {"field along a": 1.56, "field along b": 0.934, "field along c": 1.01, "mean": 1.17}}, "HSE06": {"equal_mean_free_paths": {"field along a": 2.73, "field along b": 1.83, "field along c": 0.915, "mean": 1.82}, "equal_relaxation_times": {"field along a": 1.58, "field along b": 0.908, "field along c": 1.13, "mean": 1.21}}, "r²SCAN with spin–orbit coupling": {"equal_mean_free_paths": {"field along a": -0.536, "field along b": 1.14, "field along c": 2.31, "mean": 0.97}, "equal_relaxation_times": {"field along a": -1.75, "field along b": 0.054, "field along c": 2.03, "mean": 0.113}}}, "its_mean_for_equal_paths": {"sign": "All 5 methods with a value have it positive, though they share that assumption.", "range_across_methods_1e-10_m3_C": 0.87, "as_percent_of_their_mean_size": 53.0}, "from_that_mean": {"r²SCAN": {"sign": "as of holes", "Hall_density_1e22_per_cm3": 3.47, "Hall_density_per_atom": 0.658, "Hall_mobility_for_each_nm_of_path_cm2_V_s": 1.23}, "PBEsol": {"sign": "as of holes", "Hall_density_1e22_per_cm3": 3.5, "Hall_density_per_atom": 0.663, "Hall_mobility_for_each_nm_of_path_cm2_V_s": 1.24}, "LAK": {"sign": "as of holes", "Hall_density_1e22_per_cm3": 3.38, "Hall_density_per_atom": 0.641, "Hall_mobility_for_each_nm_of_path_cm2_V_s": 1.28}, "HSE06": {"sign": "as of holes", "Hall_density_1e22_per_cm3": 3.42, "Hall_density_per_atom": 0.648, "Hall_mobility_for_each_nm_of_path_cm2_V_s": 1.24}, "r²SCAN with spin–orbit coupling": {"sign": "as of holes", "Hall_density_1e22_per_cm3": 6.44, "Hall_density_per_atom": 1.22, "Hall_mobility_for_each_nm_of_path_cm2_V_s": 0.56}}, "by_band_in_r²SCAN_for_equal_paths": {"about": "The bands near the Fermi level, upwards in energy, but for those with next to no part. Two that a screw axis sticks together on a face of the zone count as one.", "bands": [{"percent_of_the_conductivity": 8.3, "part_of_the_mean_Hall_coefficient_1e-10_m3_C": 1.93}, {"percent_of_the_conductivity": 91.7, "part_of_the_mean_Hall_coefficient_1e-10_m3_C": -0.131}]}, "magnetoresistance": {"about": "The rise of the resistivity in a field, in % and to no finer than 0.001, for equal paths. It depends only on the field times the path. A mean is over fields and currents along x, y and z. These values have no lab check.", "transverse_mean": {"r²SCAN": {"100 T nm": 1.6, "1000 T nm": 37.0}, "PBEsol": {"100 T nm": 1.6, "1000 T nm": 38.0}, "LAK": {"100 T nm": 1.6, "1000 T nm": 37.0}, "HSE06": {"100 T nm": 1.6, "1000 T nm": 37.0}, "r²SCAN with spin–orbit coupling": {"100 T nm": 1.2, "1000 T nm": 31.0}}, "longitudinal_mean": {"r²SCAN": {"100 T nm": 0.49, "1000 T nm": 14.0}, "PBEsol": {"100 T nm": 0.51, "1000 T nm": 14.0}, "LAK": {"100 T nm": 0.5, "1000 T nm": 14.0}, "HSE06": {"100 T nm": 0.48, "1000 T nm": 13.0}, "r²SCAN with spin–orbit coupling": {"100 T nm": 0.36, "1000 T nm": 13.0}}, "in_r²SCAN_at_100_T_nm": {"field along x": {"current along x": 0.47, "current along y": 3.0, "current along z": 1.3}, "field along y": {"current along x": 0.48, "current along y": 0.7, "current along z": 0.65}, "field along z": {"current along x": 0.57, "current along y": 3.4, "current along z": 0.31}}}, "Fermi_surface": {"r²SCAN": {"rho_lambda_1e-16_ohm_m2": {"along a": 15.0, "along b": 19.9, "along c": 11.4, "mean": 14.6}, "mean_speed_1e5_m_s": 9.57, "ballistic_conductance_1e15_S_m2": {"(001)": 0.605, "(100)": 0.49, "(010)": 0.399, "(110)": 0.491, "(101)": 0.549, "(011)": 0.582, "(111)": 0.539}}, "PBEsol": {"rho_lambda_1e-16_ohm_m2": {"along a": 15.0, "along b": 19.2, "along c": 11.2, "mean": 14.4}, "mean_speed_1e5_m_s": 9.06, "ballistic_conductance_1e15_S_m2": {"(001)": 0.612, "(100)": 0.491, "(010)": 0.411, "(110)": 0.495, "(101)": 0.556, "(011)": 0.591, "(111)": 0.546}}, "LAK": {"rho_lambda_1e-16_ohm_m2": {"along a": 14.8, "along b": 19.1, "along c": 11.3, "mean": 14.4}, "mean_speed_1e5_m_s": 9.91, "ballistic_conductance_1e15_S_m2": {"(001)": 0.609, "(100)": 0.495, "(010)": 0.412, "(110)": 0.498, "(101)": 0.555, "(011)": 0.589, "(111)": 0.546}}, "HSE06": {"rho_lambda_1e-16_ohm_m2": {"along a": 15.1, "along b": 20.0, "along c": 11.3, "mean": 14.7}, "mean_speed_1e5_m_s": 10.3, "ballistic_conductance_1e15_S_m2": {"(001)": 0.606, "(100)": 0.487, "(010)": 0.396, "(110)": 0.488, "(101)": 0.547, "(011)": 0.583, "(111)": 0.537}}, "r²SCAN with spin–orbit coupling": {"rho_lambda_1e-16_ohm_m2": {"along a": 16.1, "along b": 28.8, "along c": 13.1, "mean": 17.3}, "mean_speed_1e5_m_s": 8.91, "ballistic_conductance_1e15_S_m2": {"(001)": 0.526, "(100)": 0.443, "(010)": 0.296, "(110)": 0.434, "(101)": 0.478, "(011)": 0.496, "(111)": 0.464}}}, "at_0_K": {"Hall_coefficient_1e-10_m3_C": {"r²SCAN": {"equal_mean_free_paths": {"field along a": 2.73, "field along b": 1.82, "field along c": 0.813, "mean": 1.79}, "equal_relaxation_times": {"field along a": 1.49, "field along b": 0.87, "field along c": 1.08, "mean": 1.15}}}, "largest_change_of_a_component_with_finer_meshes_and_sheets_in_r²SCAN": {"equal_mean_free_paths": {"1e-10_m3_C": 0.005, "percent_of_the_largest_component": 0.2}, "equal_relaxation_times": {"1e-10_m3_C": 0.003, "percent_of_the_largest_component": 0.2}}}, "copper_calculated_likewise": {"Hall_coefficient_at_295_K_1e-10_m3_C": {"with_the_phonons'_scattering": {"r²SCAN": -0.399, "PBEsol": -0.389, "RPBE": -0.477}, "equal_mean_free_paths": {"r²SCAN": -0.357, "PBEsol": -0.358, "LAK": -0.35, "HSE06": -0.375}, "equal_relaxation_times": {"r²SCAN": -0.452, "PBEsol": -0.453, "LAK": -0.444, "HSE06": -0.472}}, "transverse_magnetoresistance_at_100_T_nm_percent": {"r²SCAN": 0.027, "PBEsol": 0.027, "LAK": 0.027, "HSE06": 0.028}}, "structure_in_r²SCAN": {"conventional_cell": {"lengths_A": [4.7198, 10.0785, 4.7808], "angles_deg": [90.0, 90.0, 90.0]}, "primitive_vectors_A": [[2.3599, -5.0393, 0.0], [2.3599, 5.0393, 0.0], [0.0, 0.0, 4.7808]], "fractional_sites": [["Li", 0.916, 0.084, 0.25], ["Li", 0.084, 0.916, 0.75], ["Li", 0.2578, 0.7422, 0.25], ["Li", 0.7422, 0.2578, 0.75], ["Tl", 0.595, 0.405, 0.25], ["Tl", 0.405, 0.595, 0.75]]}, "run_times": ["r²SCAN relaxation of the crystal, with a search for lower electronic states, in our DFT code (6 atoms): 119 s on 32 vCPUs (AMD EPYC 9755).", "r²SCAN Fermi sheets at 295 K, with their orbits in a magnetic field, in our DFT code (6 atoms): 140 s on 16 vCPUs (AMD EPYC).", "r²SCAN Fermi sheets at 0 K, with their orbits in a magnetic field, in our DFT code, 2 runs (6 atoms): 40 s each on 16 vCPUs (AMD EPYC, Intel Xeon).", "PBEsol Fermi sheets at 295 K, with their orbits in a magnetic field, in our DFT code (6 atoms): 78 s on 16 vCPUs (AMD EPYC).", "LAK Fermi sheets at 295 K, with their orbits in a magnetic field, in our DFT code (6 atoms): 114 s on 16 vCPUs (AMD EPYC).", "HSE06 Fermi sheets at 295 K, with their orbits in a magnetic field, in our DFT code (6 atoms): 201 s on 16 vCPUs (Intel Xeon).", "r²SCAN with spin–orbit coupling Fermi sheets at 295 K, with their orbits in a magnetic field, in our DFT code (6 atoms): 178 s on 16 vCPUs (Intel Xeon)."]}